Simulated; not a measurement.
{"material": "Pm-3m TmAu(110) on R3m NiS(11-20)", "family": "joints between two conductors", "design": {"substrate": "NiS", "film": "TmAu", "fit": 1}, "method": "One abrupt interface between two stoichiometric slabs in vacuum, at 0 K, with the film strained to the substrate. Indices are on the axes of each space group's standard setting. Each crystal was relaxed beforehand in r²SCAN+rVV10 in VASP. The learned potential PET-MAD ranked its faces and endings, and with D3 chose the arrangement, and but for magnetic metals and some other magnets set the film's thinning and inner displacements and each slab's far face, which DFT holds as they are. r²SCAN+rVV10 in our DFT code (PAW, 480 eV, dipole correction) relaxed up to 6 Å on each side of the interface, and the same atoms of each slab alone, for up to three pairs of endings. The values are those of the pair with the highest work of separation less the cost of its two cuts, which is the potential's less what the bare slabs gain in DFT.", "check_against_measurements": {"summary": "The works were compared with published values for 30 pairs. The 6 pairs of solid elements, whose values rest on estimated surface energies, were 0.27 J/m² off (root mean square), but the 24 of a metal on a carbide, nitride or boride, mostly measured as liquid drops and then raised by 28% (the median by which the solid metals' calculated surface energies exceed their liquids' measured surface tensions), were 1.3 J/m² too high on average, and their differences hardly beat predicting none (1.15 against 1.26 J/m²). The work functions of 41 faces, nearly all of elements, were 0.31 eV off, and 0.11 eV too low on average. Works between other compounds, and the distance, are unchecked. About a fifth of the library was added after this comparison: most of its magnets, ordered alloys and semimetals, every crystal of over 24 atoms, and those with Pr, Nd or a noble gas.", "properties": {"work of separation": {"bar": "missed, with an error in a change of 1.18 J/m², against a bar of 0.45 and 1.44 for predicting no change", "least_change_taken_as_resolved": "1.45 J/m²"}, "contact potential": {"bar": "missed, with an error in a change of 0.41 eV, against a bar of 0.30 and 0.82 for predicting no change", "least_change_taken_as_resolved": "0.45 eV"}}}, "known_limit": "Where our DFT code holds a lanthanide's 4f shell in the core, it uses pslibrary's PAW files with an added f projector. That projector was set by agreement with VASP, so a repeat in VASP isn't wholly independent.", "warnings": ["The 4f electrons of Tm are held in the core, as for a trivalent atom, by pslibrary's PAW files with an added f projector that was set by agreement with VASP.", "Nothing tests how far the two crystals would react in time, or whether this interface could be grown. Other faces, endings or oxygen contents can give very different values."], "caution": "Some of these results are doubtful; see the notes after them.", "substrate": {"formula": "NiS", "space_group": "R3m", "lattice_lengths_A": [9.471, 9.471, 3.118], "face": "(11-20)", "cells_in_the_ending": 1, "outer_planes_before_relaxing": "Ni, S at 0.3 Å, S at 1.9 Å, Ni at 2.2 Å", "on_the_relaxed_bare_face": "each element's outermost atom lies at a depth of 0.0 Å for S and 0.9 Å for Ni", "bare_work_function_eV": 5.66}, "film": {"formula": "TmAu", "space_group": "Pm-3m", "lattice_lengths_A": [3.51, 3.51, 3.51], "face": "(110)", "cells_in_the_ending": 1, "outer_planes_before_relaxing": "TmAu, TmAu at 2.5 Å", "on_the_relaxed_bare_face": "each element's outermost atom lies at a depth of 0.0 Å for Tm and 0.2 Å for Au", "note": "The lattice lengths are the unstrained crystal's, and the bare levels the strained film's.", "bare_work_function_eV": 3.67}, "fit": "2 cells of TmAu(110) on 2 of NiS(11-20), with [1-1-1] along [1-102], in 34.1 Å² and 56 atoms; the film is strained by +2.6% and −4.6% in the plane and +1.3% along its normal", "values": {"work_of_separation_J_per_m2": 2.73, "shortest_distance_across_A": 2.59, "contact_potential_eV": -1.99}, "standard_errors": {}, "definitions": {"work_of_separation_J_per_m2": "The energy to part the interface into two relaxed slabs, with the film still strained.", "shortest_distance_across_A": "The shortest distance between an atom of the substrate and one of the film.", "contact_potential_eV": "The film's work function less the substrate's, on the bare faces that join."}, "search": ["the learned potential PET-MAD, with D3's dispersion, relaxed 30 placings of 3 pairs of endings, and has a work of separation of 2.68 J/m² for this one", "NiS ends, before relaxing and in one cell of its face, in Ni, S at 0.3 Å, S at 1.9 Å, Ni at 2.2 Å", "TmAu ends, before relaxing and in one cell of its face, in TmAu, TmAu at 2.5 Å", "the potential has no spin, and was given Y in place of Tm"], "other_endings": ["in the same DFT with NiS ending in NiS, Ni at 1.2 Å, S at 1.6 Å, which ranks 0.29 J/m² behind: contact potential −1.67 eV and work of separation 2.48 J/m², with a bare work function of 5.34 eV for NiS and Tm–S nearest across (its joined cell's furthest atom, of Tm, moved 0.49 Å)", "in the same DFT with NiS ending in S, Ni at 0.3 Å, NiS at 1.6 Å, Ni at 2.8 Å, which ranks 0.42 J/m² behind: contact potential −1.84 eV and work of separation 2.40 J/m², with a bare work function of 5.50 eV for NiS and Tm–S nearest across (its joined cell's furthest atom, of Tm, moved 1.06 Å)"], "bonding": "shortest distance across 2.59 Å (Tm–S, the film's atom first); contacts within 1.17 times their covalent radii and 0.7 Å of both atoms' shortest: Tm–S 14.7 per nm² at 2.59–2.83 Å, Au–Ni 5.9 per nm² at 2.63–2.74 Å, Au–S 2.9 per nm² at 2.76 Å, Tm–Ni 5.9 per nm² at 2.91–3.12 Å", "structure": {"cell_A": [[2.078, 5.468, 0.0], [-6.235, 0.0, 0.0], [0.0, 0.0, 40.32]], "symbols": "Ni S Ni S S Ni Ni S Ni S S Ni Ni S Ni S S Ni Ni S Ni S S Ni Ni S Ni S S Ni Ni S Ni S S Ni Tm Au Tm Au Tm Au Tm Au Tm Au Tm Au Tm Au Tm Au Tm Au Tm Au", "substrate_atoms": 36, "positions_from_the_learned_potential_A": [[-2.58, 4.93, 8.05], [0.06, 0.91, 7.29], [-1.42, 1.76, 8.67], [-4.16, 3.82, 9.0], [-1.55, 0.94, 10.68], [-1.07, 4.75, 11.02], [-3.12, 1.44, 12.25], [-2.67, 3.63, 12.25], [-1.04, 4.75, 13.5], [-1.63, 0.92, 13.85], [-3.71, 3.61, 15.38], [-2.05, 2.01, 15.74], [-2.15, 4.18, 16.95], [-0.61, 0.89, 17.04], [-2.11, 2.02, 18.26], [-3.6, 3.68, 18.75], [-1.82, 0.54, 20.4], [-3.65, 0.05, 19.19], [0.54, 4.93, 8.05], [-3.06, 0.91, 7.29], [-4.54, 1.76, 8.67], [-1.04, 3.82, 9.0], [-4.67, 0.94, 10.68], [-4.19, 4.75, 11.02], [-0.0, 1.44, 12.25], [0.45, 3.63, 12.25], [-4.16, 4.75, 13.5], [-4.75, 0.92, 13.85], [-0.6, 3.68, 15.4], [-5.24, 2.03, 15.77], [1.14, 4.18, 16.99], [-3.72, 0.9, 17.0], [-5.18, 2.04, 18.25], [-0.56, 3.67, 18.46], [-5.05, 1.33, 20.33], [-3.94, 4.85, 20.54], [-3.36, 1.13, 33.03], [-0.25, 1.13, 32.7], [-1.28, 2.49, 30.29], [-0.25, 5.23, 30.52], [-3.35, 1.12, 27.73], [-0.23, 1.12, 27.73], [-1.05, 2.63, 24.87], [-0.28, 5.43, 25.25], [-3.53, 1.06, 22.44], [-0.59, 0.46, 22.9], [0.8, 3.86, 33.03], [-2.32, 3.86, 32.7], [-3.36, 5.22, 30.29], [-4.4, 2.49, 30.52], [0.81, 3.86, 27.73], [-2.31, 3.86, 27.73], [-3.42, 5.15, 25.24], [-4.21, 2.36, 25.21], [-0.33, 3.32, 21.06], [-2.79, 3.83, 22.71]], "relaxed_positions_A": [[-2.58, 4.93, 8.05], [0.06, 0.91, 7.29], [-1.42, 1.76, 8.67], [-4.16, 3.82, 9.0], [-1.55, 0.94, 10.68], [-1.07, 4.75, 11.02], [-3.12, 1.44, 12.25], [-2.67, 3.63, 12.25], [-1.04, 4.75, 13.5], [-1.63, 0.92, 13.85], [-3.72, 3.62, 15.39], [-2.08, 2.0, 15.74], [-2.14, 4.15, 16.95], [-0.62, 0.89, 17.02], [-2.1, 2.0, 18.27], [-3.64, 3.65, 18.69], [-1.78, 0.68, 20.33], [-3.62, 0.11, 19.23], [0.54, 4.93, 8.05], [-3.06, 0.91, 7.29], [-4.54, 1.76, 8.67], [-1.04, 3.82, 9.0], [-4.67, 0.94, 10.68], [-4.19, 4.75, 11.02], [-0.0, 1.44, 12.25], [0.45, 3.63, 12.25], [-4.16, 4.75, 13.5], [-4.75, 0.92, 13.85], [-0.61, 3.65, 15.39], [-5.24, 2.02, 15.76], [1.07, 4.18, 16.98], [-3.75, 0.88, 17.02], [-5.23, 2.05, 18.23], [-0.59, 3.69, 18.51], [-5.05, 1.35, 20.33], [-3.92, 4.87, 20.43], [-3.29, 1.22, 32.72], [-0.17, 1.22, 32.39], [-1.21, 2.58, 29.97], [-0.17, 5.32, 30.21], [-3.28, 1.22, 27.41], [-0.16, 1.22, 27.41], [-1.06, 2.67, 24.76], [-0.25, 5.46, 25.03], [-3.43, 1.18, 22.34], [-0.47, 0.67, 22.76], [0.87, 3.95, 32.72], [-2.25, 3.95, 32.39], [-3.29, 5.32, 29.97], [-4.33, 2.59, 30.21], [0.88, 3.95, 27.41], [-2.24, 3.95, 27.41], [-3.35, 5.24, 25.02], [-4.22, 2.45, 25.03], [-0.16, 3.46, 21.06], [-2.65, 3.94, 22.54]], "largest_force_eV_per_A": 0.025}, "notes_on_the_results": {"warnings": ["The joined cell has rearranged, moving an atom of Ni in NiS by 1.6 Å and an atom of Tm in TmAu by 1.8 Å, and another search could end elsewhere.", "The crystals have begun to react or mix, and the values include that. These atoms have lost at least half of their shortest bonds to their own crystal, and are bonded to the other: 1 Tm of TmAu (from Au to S).", "Alone, the slab of NiS has rearranged, moving an atom of Ni by 1.6 Å, much as in the joined cell. Its bare levels are that slab's, and the work is measured against it."]}, "run_times": ["structure search with the learned potential PET-MAD and D3 (56 atoms): 108 s on 16 vCPUs (Intel Xeon).", "r²SCAN+rVV10 relaxation of a slab in our DFT code, 7 runs (20 to 56 atoms): 44 to 265 s each on 16 vCPUs (AMD EPYC).", "r²SCAN+rVV10 single point of a slab in our DFT code, 7 runs (20 to 56 atoms): 18 to 186 s each on 16 vCPUs (AMD EPYC, Intel Xeon)."]}